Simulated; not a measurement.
{"formula": "RbMnH3", "space_group": "P6_3/mmc", "property": "electric field gradients and quadrupole couplings", "method": {"name": "r²SCAN", "program": "dft", "known_error": "In our tests on 74 crystals, none a known magnet or with a U, 83 quadrupole couplings lay typically 10% from the measured ones, but small ones can be far off, and in four salts with nearly degenerate d orbitals Fe's Mössbauer splittings were mostly 1.6 to 3 times too large."}, "notes": ["The gradients are for atoms at rest. Vzz is the tensor's principal value of largest size. A coupling is the size of eQVzz/h, for the isotope's tabulated quadrupole moment Q (Stone, IAEA, INDC(NDS)-0833, 2021).", "The gradients are those of the magnetic state, whose order, uneven filling of the orbitals or slight distortion can give a site a gradient or an asymmetry that the structure's symmetry forbids. Where it makes a site's atoms differ, the largest is given. An NQR line leaves out the hyperfine field of that order, which would split it.", "Our tests had no ²H.", "The remaining notes are on the crystal's structure and ground state.", "r²SCAN can choose the wrong magnetic order, or give one to a crystal that really has none."], "caution": "The crystal's structure or ground state is in some doubt; see the notes after the results.", "structure": {"cell": {"a": 6.076, "c": 5.124}, "sites": [["Rb", "2c", "1/3", "2/3", 0.25], ["Mn", "2a", 0, 0, 0], ["H", "6h", 0.8648, 0.7296, 0.25]], "relaxed_in": "r²SCAN", "starting_structure": "a calculated one, made by putting other elements into a structure from the Materials Project or the Crystallography Open Database and relaxing it with the learned potential PET-OMat"}, "values": {"sites": {"Rb": {"Vzz_1e21_V_per_m2": 2.71, "asymmetry": 0.01, "isotope": "87Rb", "quadrupole_coupling_size_MHz": 8.76, "highest_NQR_line_MHz": 4.38}, "Mn": {"Vzz_1e21_V_per_m2": -3.63, "asymmetry": 0.01, "Vzz_axis": "along c", "isotope": "55Mn", "quadrupole_coupling_size_MHz": 29.0, "highest_NQR_line_MHz": 8.69}, "H": {"Vzz_1e21_V_per_m2": -0.28, "asymmetry": 0.17, "isotope": "2H", "quadrupole_coupling_size_MHz": 0.019, "highest_NQR_line_MHz": 0.015}}}, "ground_state": {"method": "r²SCAN", "program": "dft", "energy_above_hull_meV_per_atom": 21, "magnetic_order": "antiferromagnetic"}, "notes_on_the_results": {"notes": ["By Löwdin's projections, Mn's d orbitals hold 5.45 electrons, and dxy + dx²−y² − (dxz + dyz)/2 − dz² is −0.01, with z along the axis of Vzz. These counts move charge from anions to cations, so they compare only between sites with like neighbours, and to about 0.03 electron. A positive imbalance makes Vzz more positive, but uneven p orbitals, which aren't counted, often outweigh it.", "The remaining notes are on the crystal's structure and ground state.", "Against the structure on which the magnetic orders were first compared, the lowest one's relaxation strains the crystal by up to 3.1% and shifts atoms by up to 0.07 Å.", "Without a U, the gap in r²SCAN of a compound with moments on an open d shell can be several times too narrow."]}, "run_times": {"this_property": ["r²SCAN single point with electric field gradients (20 atoms, 120 k-points, spin-polarised): 11 s on 16 vCPUs (Intel Xeon).", "r²SCAN single point (20 atoms, 120 k-points, spin-polarised): 8 s on 16 vCPUs (AMD EPYC).", "Together these used 5.1 vCPU-minutes."]}}